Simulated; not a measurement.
{"step": "HF* → F* + H*", "covered_by": "F*, 21 in the cell, or 16.9 a nm²", "face": "tetragonal WSi₂(112)", "about": "Part of a network of reactions for the thermal atomic layer deposition of WSi2 on itself. The slab was cut from the crystal at rev-vdW-DF2's lattice (a = 3.226, c = 7.858 Å), and is 8.4 Å thick, with its lowest 57% of atoms held and Si outermost. In rev-vdW-DF2 it had the lowest surface energy of 19 endings of 9 low-index faces that aren't polar, each in its smallest cell, at chemical potentials midway between those of the film's equilibria with its two neighbouring solids. In rev-vdW-DF2's tests of this slab with Cl, CO and an adatom, a finer k-mesh than the energies' moved an energy of adsorption by up to 0.005 eV (0.3%), a wider cell (where the site was the same) by 0.04 eV (2.4%), and more held layers by 0.09 eV (5.5%), where the percentages are of those energies' mean size. Its outer atoms shift off their symmetric places, in patterns that lie within 0.02 eV a cell of one another. The film is taken to be this form of the crystal, though it may grow in another, or be amorphous.", "method": "Plane-wave PAW DFT in our DFT code. rev-vdW-DF2 made the structures and vibrations, from starts that learned potentials proposed, and r²SCAN+rVV10, optB88-vdW and RPBE are single points on those structures. optB88-vdW is close kin to rev-vdW-DF2, so their agreement shows little. RPBE has no dispersion, so it binds large fragments too weakly, to the slab and to each other. A star marks what is adsorbed. Energies are electronic, with no zero-point energy unless they say so. PET-MAD ran with D3 dispersion. The slab is W24Si60, with its lowest 48 atoms held, in a cell of 1.24 nm² by 25 Å, with a dipole correction. Its k-mesh is 2×2 shifted for structures and 3×3 for energies, which are extrapolated from a Gaussian smearing of 0.2 eV. Each energy had a search for lower electronic states. rev-vdW-DF2's also tested for a magnet, and the other methods have spin only where it found one. In a bond or a structure the slab's atoms are marked (s) and the layer's (l), and z is from the slab's highest atom under the layer alone. Atoms count as bonded within 1.22 times the sum of their covalent radii plus 0.1 Å, and hollows of different stacking aren't told apart. Wavenumbers are with the slab held still, so by the reduced mass the stretch of a bond to one of its atoms is too low, by up to about half where that atom is much the lighter. The layer is held still too, so the stretch of a heavy atom's bond to one of its light atoms can be several times too low. The layer's copies are spectators, and whatever the equation names is added to them. Every structure has that same count, which stay whole on the slab but are arranged anew, and its energy is taken against the layer alone, as its own search arranged it, which needn't be the lowest way. What is added can squeeze the spectators into the rest of a small cell, which can cost more than on a wide face at this coverage. Only a metal atom that is added, bare or in a complex, may bond to spectators, and not if one of its ligands is their like. Any other bond to one counts as another species, and so as another step. Whether such a layer would form, or last at a process's temperature, isn't tested here. Each reactant and product is at its lowest found, in a cell of its own with the whole layer.", "the_layer_alone_in_rev-vdW-DF2": {"copies_by_their_bonds": {"F to 1 Si": 13, "F to 1 Si and 1 W": 4, "F to 2 Si": 4}, "it_rebuilds_the_face": "It moves atoms of the slab by up to about 1.4 Å."}, "search": "The learned potential PET-MAD began 18 scans and 40 guesses with the bonds half made, tried tops in 112 further arrangements of the spectators, and refined the lowest. DFT tried 2 of its lowest paths, and a lower one may exist. Moves between sites, of the spectators too, are taken to be faster than the step.", "known_errors": ["Against 15 barriers of small molecules on Ru, Rh, Ir and NiAl, derived from measurements (three are those of functionals that match molecular beams, one of them RPBE), the mean absolute error was 0.41 eV (46% of the mean size) in rev-vdW-DF2, 0.50 (55%) in r²SCAN+rVV10, 0.35 (39%) in optB88-vdW and 0.16 (18%) in RPBE. On average rev-vdW-DF2 put the 7 from the gas 0.56 eV (77%) too low, the 5 splittings on the surface 0.29 eV (31%) too low and the 3 recombinations 0.28 eV (22%) too high. In rev-vdW-DF2, 29 differences between them of over 0.2 eV (0.87 on average) were 58% off, and 86% had the right sign. So rev-vdW-DF2 missed our pass mark (0.2 eV and 25%, with differences under 50% off and 85% right in sign). RPBE met it. Trends between faces are barely tested. No measured case had a halogen, a precursor or a large ligand, or was on Mo or a silicide.", "That check is of clean faces. Among spectators only two values were checked, water's binding among O on Ru and CO's barrier to burning among O on Rh (with 0.44 of a layer, against the measured 0.5), and the mean absolute error was 0.18 eV (20% of the mean size) in rev-vdW-DF2, 0.33 (37%) in r²SCAN+rVV10, 0.18 (21%) in optB88-vdW and 0.27 (30%) in RPBE. These are too few for a pass.", "A lower arrangement may exist. A fragment that is no step's reactant has seldom had such a start.", "Of 161 random states and tops on covered faces, a search twice as long from another seed found one lower by over 0.1 eV for 29 (18%), by 1.12 eV at most, and only a higher one for 25. It found one for 1 of the 2 that had none.", "In 14 random cases with no spin in the narrower cells, VASP's r²SCAN+rVV10 gave the saddles' heights over their two ends within 0.008 eV of this program's on average (1.0% of their mean size), and 0.04 eV at worst."], "outcome": "The top is a saddle that was converged on DFT's forces, with a negative curvature along its mode. DFT relaxations from its two sides gave the structures before and after it. Those could stop at 0.05 eV/Å, so either may be a shelf and no true minimum.", "top_above_the_reactants_eV": {"covered": {"rev-vdW-DF2": 0.88, "r²SCAN+rVV10": 0.69, "optB88-vdW": 1.0, "RPBE": 1.45, "range": "0.76 eV, 76% of their mean size (0.31 eV without RPBE)"}, "clean": {"rev-vdW-DF2": 0.34, "r²SCAN+rVV10": 0.29, "optB88-vdW": 0.38, "RPBE": 0.49}}, "top_above_the_free_molecule_eV": {"covered": {"r²SCAN+rVV10": 0.41, "optB88-vdW": 0.73, "RPBE": 1.44, "signs": "agree"}, "clean": {"rev-vdW-DF2": 0.08, "r²SCAN+rVV10": -0.01, "optB88-vdW": 0.11, "RPBE": 0.41}}, "top_above_the_products_eV": {"covered": {"rev-vdW-DF2": 1.6, "r²SCAN+rVV10": 1.85, "optB88-vdW": 1.72, "RPBE": 1.68, "range": "0.25 eV, 15% of their mean size (0.25 eV without RPBE)"}, "clean": {"rev-vdW-DF2": 2.42, "r²SCAN+rVV10": 2.61, "optB88-vdW": 2.53, "RPBE": 2.51}}, "reaction_energy_eV": {"covered": {"rev-vdW-DF2": -0.72, "r²SCAN+rVV10": -1.16, "optB88-vdW": -0.73, "RPBE": -0.23, "range": "0.93 eV, 131% of their mean size (0.44 eV without RPBE)", "signs": "agree"}, "clean": {"rev-vdW-DF2": -2.08, "r²SCAN+rVV10": -2.32, "optB88-vdW": -2.15, "RPBE": -2.02}}, "rise_of_the_top_from_the_clean_face_eV": {"r²SCAN+rVV10": 0.42, "optB88-vdW": 0.63, "RPBE": 1.03, "signs": "agree"}, "rates": {"about": "By transition-state theory, at kT/h over the highest in free energy of the top and the two sides, with no tunnelling, diffusion or count of equivalent paths. Where two fragments meet, a constant is per site, and is to be multiplied by both coverages. The adsorbate's atoms vibrate harmonically on a rigid slab, with imaginary modes and those under 50 cm⁻¹ raised to that, which understates the entropy of what is loosely bound. They leave out the layer's own vibrations and the entropy of its arrangements.", "°C": [200, 300, 400], "forward": {"rev-vdW-DF2_zero_point_change_to_the_top_eV": -0.11, "rev-vdW-DF2_prefactor_over_the_top_at_300_°C_per_s": "1.2e+11", "log10_rate_constant_per_s": {"rev-vdW-DF2": [3.0, 4.3, 5.3], "r²SCAN+rVV10": [4.9, 6.0, 6.7], "optB88-vdW": [1.7, 3.3, 4.4], "RPBE": [-3.2, -0.7, 1.0], "range": [8.1, 6.7, 5.7], "range_without_RPBE": [3.2, 2.7, 2.3]}}, "backward": {"rev-vdW-DF2_zero_point_change_to_the_top_eV": -0.07, "rev-vdW-DF2_prefactor_over_the_top_at_300_°C_per_s": "7.7e+12", "log10_rate_constant_per_s": {"rev-vdW-DF2": [-3.4, -0.5, 1.5], "r²SCAN+rVV10": [-6.1, -2.7, -0.3], "optB88-vdW": [-4.7, -1.6, 0.6], "RPBE": [-4.2, -1.2, 0.9], "range": [2.7, 2.2, 1.8], "range_without_RPBE": [2.7, 2.2, 1.8]}}, "from_the_gas": {"about": "Of an ideal gas that is trapped at every collision, and then either leaves or takes this step, on 15 sites a nm². It assumes a free way to where the path begins, which may be a ready hole in the layer, so the real chance may be orders of magnitude lower.", "collisions_per_site_and_s_at_10_Pa": [18000.0, 16000.0, 15000.0], "log10_chance_per_collision_if_the_way_in_is_free": {"rev-vdW-DF2": [-9.1, -8.0, -7.2], "r²SCAN+rVV10": [-6.5, -5.9, -5.4], "optB88-vdW": [-9.9, -8.7, -7.7], "RPBE": [-17.5, -14.9, -13.1], "range": [11.0, 9.0, 7.7], "range_without_RPBE": [3.4, 2.8, 2.3]}}}, "in_rev-vdW-DF2": {"apart": {"HF*": "it lies clear of the slab", "F*": "F to 1 Si", "H*": "H to 1 W"}, "along_the_path": {"before": {"eV_against_the_top_on_the_structures_mesh": -0.82, "parting_F1–H2_Å": 0.94, "bonded": "it lies clear of the slab"}, "top": {"eV_against_the_top_on_the_structures_mesh": 0.0, "parting_F1–H2_Å": 1.16, "bonded": "F to 1 Si"}, "after": {"eV_against_the_top_on_the_structures_mesh": -1.32, "parting_F1–H2_Å": 2.52, "bonded": "F to 1 Si; H to 1 Si and 1 W"}}, "at_the_top": {"bonds_to_the_slab_Å": {"F1–Si(s)": [1.92]}, "own_bonds_Å": {"F1–H2": 1.16}, "bader_charge_e": -0.37, "bader_charges_e": {"F1": -0.73, "H2": 0.37}, "work_function_eV": {"the_layer_alone": 6.75, "with_it": 6.6}, "wavenumbers_cm-1": "913i 226 285 453 712 1267", "to_the_nearest_spectators_Å": ["H2–F(l) 2.34", "F1–F(l) 2.41", "F1–F(l) 2.45"], "structure_Å": "F1 0.00 0.00 0.33; H2 -0.90 0.50 -0.20; Si(s) 0.78 0.39 -1.38; F(l) -2.97 -0.11 0.69; F(l) 2.01 1.17 -0.31; F(l) -1.14 -2.10 -0.20"}}, "notes_on_the_results": {"doubts": ["HF*, with the layer, moves an atom of the slab by about 1.42 Å, so it doesn't simply lie on the face as that was cut.", "F*, with the layer, moves an atom of the slab by about 1.23 Å, so it doesn't simply lie on the face as that was cut.", "H*, with the layer, moves an atom of the slab by about 1.2 Å, so it doesn't simply lie on the face as that was cut.", "The top, with the layer, moves an atom of the slab by about 1.21 Å, so it doesn't simply lie on the face as that was cut."]}, "run_times": ["a search for a fragment's layers with the learned potential PET-MAD (113 atoms): 4,293 s on 16 vCPUs (AMD EPYC).", "anneals by molecular dynamics, and relaxations with a learned potential, and not DFT (105 atoms): 107 s on one shared H100.", "relaxations with a learned potential, and not DFT (105 atoms): 2 s on one shared H100.", "rev-vdW-DF2 relaxation of a slab in our DFT code, 5 runs (105 atoms): 52 to 92 s each on 16 vCPUs (AMD EPYC).", "rev-vdW-DF2 single point on a slab in our DFT code, with a search for lower electronic states, 3 runs (105 to 107 atoms): 23 to 368 s each on 16 vCPUs (AMD EPYC, Intel Xeon).", "a search for a fragment's poses with the learned potential PET-MAD (86 atoms): 219 s on 16 vCPUs (AMD EPYC).", "a search for a step's saddles with the learned potential PET-MAD, 2 runs (86 to 107 atoms): 1,675 to 2,661 s each on 16 vCPUs (AMD EPYC, Intel Xeon).", "a search for a fragment's poses among spectators with the learned potential PET-MAD (107 atoms): 854 s on 16 vCPUs (Intel Xeon).", "rev-vdW-DF2 search for a saddle and its ends in our DFT code, with the learned potential PET-MAD choosing the steps (107 atoms): 583 s on 16 vCPUs (AMD EPYC).", "r²SCAN+rVV10 single point on a slab in our DFT code, with a search for lower electronic states, 2 runs (105 to 107 atoms): 163 to 228 s each on 16 vCPUs (AMD EPYC, Intel Xeon).", "optB88-vdW single point on a slab in our DFT code, with a search for lower electronic states, 2 runs (105 to 107 atoms): 51 to 97 s each on 16 vCPUs (AMD EPYC, Intel Xeon).", "RPBE single point on a slab in our DFT code, with a search for lower electronic states, 2 runs (105 to 107 atoms): 42 to 48 s each on 16 vCPUs (AMD EPYC).", "rev-vdW-DF2 force constants of an adsorbate by finite differences in our DFT code (107 atoms): 382 s on 16 vCPUs (Intel Xeon)."]}